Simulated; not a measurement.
{"formula": "V2O3(SeO4)2", "space_group": "C2/c", "property": "point defect", "of": {"defect": "N on O's site", "site": ["O", "8f", 0.2445, 0.151, 0.2805]}, "method": {"name": "r²SCAN supercell at one k-point, searched from several starting structures in PBEsol, relaxed in VASP, given its energies by single points in our DFT code, corrected for its size, and set against HSE06's band edges", "program": "VASP 6.6.1 for the supercells' structures, with our DFT code for their energies, our DFT code for the band edges and the permittivity, and pydefect 0.10.1 for the correction", "known_error": "Twenty-four acceptors' levels were 0.26 eV from measured ones on average, and mostly too deep; formation energies were 0.5 eV off for Schottky and Frenkel pairs, nearly all in halides, and a like calculation of neutral oxygen vacancies was 0.8 eV off. All those tests but the oxygen vacancies' had VASP's energies for the supercells, and not our DFT code's. The cells weren't relaxed again in our DFT code, which would usually change the energies only slightly."}, "notes": ["The remaining notes are on the crystal's structure and ground state.", "In our tests on thirteen oxides of pentavalent V, the gap in r²SCAN was from 13% narrower than the measured one to 30% wider, and more often wider."], "caution": "Some of these results are doubtful; see the notes after them.", "values": {"host_band_gap_eV": 3.74, "stable_charges": null, "transition_levels": [{"charges": "+3/+2", "above_valence_band_eV": null, "below_conduction_band_eV": null}, {"charges": "+2/+1", "above_valence_band_eV": null, "below_conduction_band_eV": null}, {"charges": "+1/0", "above_valence_band_eV": 2.28, "below_conduction_band_eV": 1.46, "kind": "electron localised at the defect"}, {"charges": "0/-1", "above_valence_band_eV": null, "below_conduction_band_eV": null}], "formation_energy_with_fermi_level_at_valence_band_top_eV": {"+3": null, "+2": null, "+1": null, "0": 4.04, "-1": 7.62}, "formation_energy_with_fermi_level_in_mid_gap_eV": null, "growth_for_these_energies": {"chemical_potentials_from_elements_at_0_K_eV": {"N": -1.03, "O": 0.0}, "in_equilibrium_with": ["the phases into which the crystal would decompose, in its place", "N₂ gas at 1000 K and 1 bar"]}, "unpaired_electrons": {"+3": null, "+2": 1, "+1": null, "0": 1, "-1": 0}}, "structure": {"cell": {"a": 15.398, "b": 5.567, "c": 9.815, "beta": 111.54}, "sites": [["V", "8f", 0.1214, 0.0863, 0.2933], ["Se", "8f", 0.1467, 0.3647, 0.5995], ["O", "4e", 0, 0.1123, 0.25], ["O", "8f", 0.0909, 0.4059, 0.1254], ["O", "8f", 0.0956, 0.1095, 0.6181], ["O", "8f", 0.1474, 0.3634, 0.4306], ["O", "8f", 0.1514, 0.1157, 0.9113], ["O", "8f", 0.2445, 0.151, 0.2805]], "relaxed_in": "r²SCAN", "starting_structure": "a calculated one from the Materials Project"}, "ground_state": {"method": "r²SCAN", "program": "our DFT code", "energy_above_hull_meV_per_atom": 28, "magnetic_order": "none"}, "notes_on_the_results": {"notes": ["Charges from +3 to −1 were calculated, in a supercell of 90 atoms whose images lie 9.8 Å apart. There, at one mean-value k-point, away from Γ, VASP relaxed 18 defect structures with PBEsol, and then, with r²SCAN, the best at each charge that the defect held. A relaxation stops, often at its first step in the second functional, once it is predicted to gain under 4 meV more in the first or 8 meV in the second, and that gain is counted. One that runs out of steps may have up to 50 meV left. The size correction (after Kumagai and Oba) uses a static permittivity of 7.6 to 17.9 by axis. Of three sites it is on the one that is lowest at a charge of −1, by 0.04 and 0.75 eV in PBEsol. Its other charges were started only there, and on another site its levels may differ. Of the six sites that O has, only three were calculated.", "Aligned by the mean electrostatic potential, HSE06's valence-band top lies 0.77 eV below r²SCAN's, and its conduction-band bottom 0.55 eV above r²SCAN's, whose gap is 2.41 eV with the supercell's settings. Unless it is said below, a deep level stays put while those edges move, so its depth changes by that edge's shift.", "The formation energies and levels are from single points in our DFT code with r²SCAN, at the same k-point, on the structures that VASP relaxed: the perfect cell's and the defect's at charges of +3, +2, +1, 0 and −1, and also as the trapped electron distorts it. The elements' energies are our DFT code's too, as the chemical potentials are. The structures, the spins and the orbitals that decide which states count are VASP's. So are r²SCAN's own gap and band edges above, and the energy by which the perfect crystal traps a carrier, which therefore compares only roughly with the energies here.", "At the level (+1/0) the electron is localised on a single V (one with 6 O neighbours). Its energy is taken from the orbital that it fills, in the distorted cell with that orbital empty, since r²SCAN would spread it out, and moves with the conduction-band bottom from r²SCAN to HSE06. The level (0/−1) isn't settled, since if the localised electron comes out too deep, it comes out too near the conduction band.", "At a charge of −1, it has 1 Se at 1.69 Å and 1 V at 1.84 Å, where O had 1 Se at 1.66 Å and 1 V at 1.98 Å. At a charge of +1, it has 2 O at 1.21 to 1.30 Å, where O had 1 Se at 1.66 Å and 1 V at 1.98 Å (of which 1 V is now 3.73 Å away and 1 Se is now 4.24 Å away), and lies 3.0 Å off the site, and one O atom has moved 2.2 Å off its site. At a charge of +2, with one unpaired electron and 77% of the atoms' spin on two O and one N, it has 2 O at 1.19 to 1.22 Å, where O had 1 Se at 1.66 Å and 1 V at 1.98 Å (of which 1 V is now 4.34 Å away and 1 Se is now 5.34 Å away), and lies 4.0 Å off the site, and one O atom has moved 3.4 Å away from the defect's site. At a charge of +3, it has 1 O at 1.11 Å, where O had 1 Se at 1.66 Å and 1 V at 1.98 Å (of which 1 V is now 3.00 Å away and 1 Se is now 2.76 Å away), and lies 0.8 Å off the site, and one O atom has moved 3.1 Å off its site. At a charge of 0 the defect has the localised electron. 80% of its orbital is on one V. The V's 6 bonds to O, of 1.65 to 2.03 Å, change by between −0.02 and +0.11 Å.", "By these energies the crystal can't form from O₂ at 1000 K and 1 bar (−1.10 eV for O), so, of the growths that its competing phases allow, the one that needs the least of that gas is taken, whether or not it is the best. These energies put the crystal 24 meV per atom above its competing phases of other formulas, which is within the functional's error, so it is taken as level with them, which narrows the chemical potentials' range or fixes them.", "Where this defect's charge is +2 or +1, an atom has left its site, or a carrier lies some way off, so the defect has no clear centre. The size correction's point charge is then put at whichever of several places, among the defect's parts, makes the correction largest. One point charge describes so extended a defect only roughly, so those energies and their levels are less sure.", "These further numbers aren't settled. The distortion that traps the electron costs 0.51 eV, so that its light would peak at 1.77 eV.", "By this method an electron also traps itself in the perfect crystal, by 0.50 eV, so no more than the rest of its depth binds it to the defect.", "These numbers aren't settled, and are only for information. Counted from the valence-band top, the runs put the level (0/−1) at 3.58 eV.", "With the Fermi level near enough to the valence-band top its energy may be below zero, and if so it would form until it had pushed the Fermi level back.", "The charge +2 came out stable by no more than this method's error, so it may not be stable at all. No charge more positive than +3 was calculated, though it may reach one, so a level may be missing, and the formation energy too high. At a charge of +1 and +2 it has moved so far that it is really an interstitial beside a vacancy. Only the nearest neighbours are listed, so longer bonds may be left out. In such a compound of V, HSE06's gap may be too wide as well as too narrow, and the levels' depths err with it. The edges' error also passes into the formation energies of charged states, and of those with a shallow or localised carrier.", "At one or more charges, the potentials at the distant atoms, on which the correction for the supercell's size is aligned, disagree among themselves. So that correction is unusually uncertain there, and the values that it's likeliest to spoil aren't given.", "With two or more holes, this defect may have a lower structure than the search found, since the atoms around it can then bond or move in more ways than were tried. So the values that this is likeliest to change aren't given, and the others are for the structures that were found."]}, "run_times": {"this_property": ["Our DFT code, r²SCAN single point, 8 runs: from 16 s (30 atoms, 30 k-points) to 68 s (90 atoms, 1 k-point, spin-polarised, charged cell) on 4 vCPUs (Intel Xeon), summing to 5.1 min.", "Our DFT code, HSE06 single point with band energies (30 atoms, 30 k-points, bands at 2 k-points): 4.3 min on 16 vCPUs (AMD EPYC).", "Our DFT code, r²SCAN single point with band energies (30 atoms, 60 k-points, bands at 4 k-points): 10 s on 16 vCPUs (AMD EPYC).", "Our DFT code, r²SCAN DFPT Γ-point phonons, permittivity and Born charges with their ground state (30 atoms, 36 k-points, further k-points of its own for the field's response): 6 s on one H100 GPU.", "pydefect, finite-size charge corrections, 24 runs: 2 to 6 s each on 4 vCPUs, summing to 62 s.", "Our DFT code, r²SCAN single point with band energies (30 atoms, 60 k-points, bands at 13 k-points): 69 s on 4 vCPUs (Intel Xeon).", "Its runs, timed or not, include those on the perfect crystal, and any on an element, but not those behind its hull of competing phases."]}}